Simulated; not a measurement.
{"formula": "Na3Pr2TmSe6", "space_group": "C2/m", "property": "effective masses", "method": {"name": "r²SCAN+rVV10 without spin–orbit coupling or phonons, as the bare bands' conductivity masses, averaged over each edge's carriers at 300 K", "program": "Our DFT code and BoltzTraP2 26.3.1", "known_error": "We have no test with 4f electrons in the core, and in our tests against HSE06 with spin–orbit coupling, r²SCAN's mean masses were 8% off for the electrons of 12 semiconductors and 13% off for the holes of nine, which were mostly too light."}, "notes": ["A carrier's mass is the harmonic mean over directions.", "The distance to the next band is the least at one k-point, among the states within 0.1 eV of the edge.", "Real 4f levels, which are left out, can lie within the gap, and then take the place of a band edge.", "Coordinates of k are in the reciprocal axes of the conventional cell.", "The remaining notes are on the crystal's structure and ground state.", "Pr and Tm are calculated as trivalent, with their 4f electrons held in the core, so those moments and levels are left out. Their PAW files are pslibrary's, regenerated with an added f projector that was set by agreement with VASP.", "Tm's empty 4f level may really lie below the conduction band, and narrow the gap.", "The gap in r²SCAN+rVV10 is usually too narrow, unless a real 4f level lies inside it."], "values": {"electron_mass_mₑ": 0.51, "electron_masses_by_direction_mₑ": {"along a": 0.46, "along b": 0.46, "normal to the ab plane": 0.64}, "electron_density_of_states_mass_mₑ": 1.3, "effective_density_of_conduction_states_at_300_K_per_cm3": 3.7e+19, "conduction_bottom_at": "zone-boundary point k = (0, 1, 0)", "distance_to_the_next_conduction_band_eV": 0.32, "hole_mass_mₑ": 1.1, "hole_masses_by_direction_mₑ": {"at 2° from the normal to the ab plane": 0.93, "across that direction": 1.2}, "hole_density_of_states_mass_mₑ": 2.4, "effective_density_of_valence_states_at_300_K_per_cm3": 9.2e+19, "valence_top_at": "Γ", "distance_to_the_next_valence_band_eV": 0.0}, "structure": {"cell": {"a": 7.286, "b": 12.622, "c": 7.295, "beta": 109.5}, "sites": [["Na", "2a", 0, 0, 0], ["Na", "4g", 0, 0.3316, 0], ["Pr", "4h", 0, 0.1663, 0.5], ["Tm", "2d", 0, 0.5, 0.5], ["Se", "4i", 0.2595, 0, 0.7369], ["Se", "8j", 0.2393, 0.3399, 0.7381]], "relaxed_in": "r²SCAN+rVV10", "starting_structure": "a calculated one from the Alexandria database"}, "ground_state": {"method": "r²SCAN+rVV10", "program": "our DFT code", "energy_above_hull_meV_per_atom": 8, "magnetic_order_without_4f_moments": "none"}, "notes_on_the_results": {"notes": ["Two bands meet at the valence top, to within 5 meV."]}, "run_times": {"this_property": ["Our DFT code, r²SCAN+rVV10 single point with band energies, 6 runs (12 atoms, 36 k-points): from 5 s (bands at 63 k-points) to 23 s (bands at 320 k-points) on 16 vCPUs, summing to 94 s.", "BoltzTraP2, band interpolation and Boltzmann transport (12 atoms, 6 bands, 701 irreducible k-points): 29 s on 4 vCPUs (AMD EPYC).", "Together these used 27 vCPU-minutes."]}}